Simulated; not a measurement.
{"formula": "Sn3N4", "space_group": "Fd-3m", "property": "self-trapping of a carrier as a small polaron", "of": {"carrier": "hole"}, "method": {"name": "r²SCAN supercell at one k-point, searched from several distortions in PBEsol, with the carrier's self-interaction avoided by taking its energy from an orbital of the distorted, neutral cell and its forces from a run with a twentieth of it", "program": "VASP 6.6.1, with our DFT code for the permittivities", "known_error": "In 34 cases in oxides and halides, of which only three were free holes, it agreed with measurement on whether a carrier traps itself."}, "notes": ["A starting distortion around a single atom was calculated for N, and for no other element.", "The values leave out spin–orbit coupling."], "structure": {"origin_choice": 2, "cell": {"a": 9.037}, "sites": [["Sn", "8a", 0.125, 0.125, 0.125], ["Sn", "16d", 0.5, 0.5, 0.5], ["N", "32e", 0.259, 0.259, 0.259]], "relaxed_in": "r²SCAN", "starting_structure": "a calculated one from the Materials Project"}, "values": {"trapping_energy_eV": 0.0}, "ground_state": {"method": "r²SCAN", "program": "our DFT code", "energy_above_hull_meV_per_atom": 89, "magnetic_order": "none"}, "notes_on_the_results": {"notes": ["The supercell has 84 atoms, and its images lie 11.1 Å apart. In that cell, at one mean-value k-point, away from Γ, VASP relaxed one starting distortion with PBEsol, in which it never bound the hole, and then that one with r²SCAN. In r²SCAN, at that k-point, the undistorted cell's highest filled orbital is 85% on N and 15% on Sn, counting only what lies within spheres about the atoms.", "No self-trapped hole was found. From the likeliest starting structure it spread too far to count as localised in both functionals, even when the forces that it exerts on the atoms were artificially increased. So the trapping energy is given as 0. A large polaron, wider than the cell, isn't ruled out.", "The remaining notes are on the crystal's structure and ground state.", "At its size, the gap in r²SCAN is typically 20 to 40% too narrow, by our tests, and can be under half the real one."]}, "run_times": {"this_property": ["Our DFT code, r²SCAN DFPT Γ-point phonons, permittivity and Born charges with their ground state (14 atoms, 5×5×5 k-mesh, 7×7×7 k-mesh for the density and further k-points of its own for the field's response): 85 s on 4 vCPUs (AMD EPYC 9R45).", "pydefect, finite-size charge corrections, 2 runs: 2 to 3 s each on 4 vCPUs (Intel Xeon)."]}}